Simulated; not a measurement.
{"material": "amorphous SiO₂/largely crystalline HfO₂ with an oxide layer of 75% Tc and 25% B", "family": "dipole layers between amorphous silica and largely crystalline hafnia", "design": {"dopant": "B", "codopant": "Tc", "share": 75}, "added_cations_1e14_per_cm2": {"B": 1.81, "Tc": 5.44}, "method": "Learned potentials made this structure. NEP89 quenched the two films, and PET-MAD relaxed them, and then, with every mass set to 25 u, melted the middle of the stack at 5000 K, held it at 3200 K for 4.5 ps, cooled it to 1400 K in 9 ps and then to 100 K, and relaxed it. r²SCAN at 500 eV (PAW, Γ point, dipole correction) then relaxed it for up to 12 steps, towards 0.12 eV/Å. Atoms tagged 0 stayed where the potentials put them, and those tagged 2 moved as one body. The undoped stacks' and crystalline oxides' values were calculated beforehand in the DFT code, with the same PAW files. A threshold shift is the vacuum step of a blank, which is the same stack with a layer of HfO₂, less this stack's. In trials with Tc alone, no chain of bonds joined the silica to the hafnia in 8 of 11 cells. The shift of such a cell is that of two separate faces with the oxide between them, and not of a bonded gate stack.", "check_against_measurements": "This method missed its check: for six elements, differences between mean shifts were 0.32 V off, where 0.25 was allowed and predicting no change gives 0.44. That supports a large change's direction, and not its size. The other quantities are unchecked. No measured shift was compared for B. No measured shift was compared for Tc.", "limits": "There is no silicon channel, gate metal or fixed charge, and the layer was put at the interface by hand. The potentials have no explicit long-range electrostatics. PET-MAD's energies favour large dipoles more than r²SCAN's do, so it probably exaggerates differences between layers. The slab's free faces can set its gap. The melt's height is fixed by an assumed volume for each oxide, which the added thickness mostly repeats.", "note": "This is one small glass. Its step scatters from glass to glass by 0.6 to 1.2 V, depending on the layer, so only the mean of many is a prediction. A state's shares are as the DFT code divides it among the atoms, and another division would give other shares.", "zero_of_the_shifts": "The blank only adds HfO₂ to HfO₂, which should shift nothing, yet its vacuum step lies 0.26 ± 0.05 V from that of the stack with no layer, for an unknown cause. So the zero of these shifts is unsure by about that much, and those from the blank were mostly more negative than the measured ones.", "left_out_of_the_mean_because": "the gap was under 0.2 eV", "r2SCAN": {"vacuum_step_hafnia_less_silica_eV": -0.377, "slab_gap_eV": 0.053, "highest_filled_state_shares": {"O": 0.4, "Si": 0.0, "Hf": 0.03, "Tc": 0.57, "B": 0.0}, "lowest_empty_state_shares": {"O": 0.48, "Si": 0.02, "Hf": 0.0, "Tc": 0.5, "B": 0.0}, "threshold_shift_V": -1.448, "largest_force_left_eV_per_angstrom": 0.147, "dopants": {"B": {"effective_coordination_number": 3.0, "oxygen_bond_angstrom": 1.362, "share_of_its_oxygens_on_Si": 0.8, "share_of_its_oxygens_on_Hf": 0.0}, "Tc": {"effective_coordination_number": 3.88, "oxygen_bond_angstrom": 1.737, "share_of_its_oxygens_on_Si": 0.2, "share_of_its_oxygens_on_Hf": 0.28}}, "Si_O_Si_bridges": 42, "oxygens_on_one_Si": 12, "O_O_bonds": 1}, "structure_from_the_learned_potentials": {"cell_angstrom": [10.5, 10.5, 31.0], "elements": "O Si O O O O O O Si Si O O O Si O O O Si O O Si O O O Si Si O Si Si Si Si O O O O O O Si Si O Si O Si O O O O O Si Si O O O Si O O O Si O O Si O Si O O Si Si O O O O O Hf O O O Hf O O O O O O O O O Hf O Hf O O O O O O O Hf O O O O O Hf O Hf O O O Hf O Hf Hf Hf O O O Hf O Hf Hf O O O Hf Hf O Hf O Hf O O Hf O O O Hf O Hf Hf Hf O Hf O O O O O O O O Tc O Tc O O Tc O O O O O Tc O O O Tc Tc O O O O B O B O O", "tags": "11000011000111110101000110110001100010001001010111000100100101010110100021211122221122221212212211122111121222221212111121122122212211111212211111111111111111111111111111111111", "positions_angstrom": [[1.709, 7.906, 21.257], [0.737, 1.217, 9.088], [7.84, 9.416, 5.471], [8.157, 5.403, 7.26], [1.144, 0.239, 5.718], [3.814, 4.537, 5.458], [6.857, 7.757, 10.058], [7.245, 0.258, 8.016], [5.002, 1.686, 5.994], [2.759, 5.348, 6.421], [5.724, 2.92, 5.248], [5.736, 9.937, 11.518], [5.831, 7.274, 12.124], [6.615, 8.592, 11.472], [9.517, 4.892, 9.536], [7.414, 5.307, 11.147], [7.448, 3.324, 8.769], [10.12, 3.848, 10.613], [1.737, 1.59, 7.84], [6.391, 8.15, 16.597], [8.158, 5.497, 5.633], [0.932, 2.723, 5.52], [3.029, 6.828, 5.84], [2.935, 3.314, 13.388], [1.394, 7.614, 12.904], [9.995, 9.21, 8.524], [9.795, 8.585, 10.001], [3.379, 1.74, 13.06], [6.322, 9.556, 6.037], [4.019, 7.942, 6.455], [8.679, 4.283, 8.311], [5.196, 5.647, 9.85], [0.743, 4.713, 11.437], [1.177, 5.092, 6.32], [6.14, 9.698, 7.655], [0.122, 8.522, 5.475], [2.117, 0.808, 12.747], [4.744, 5.787, 8.317], [5.435, 4.437, 5.702], [9.903, 0.354, 8.573], [5.168, 1.69, 15.448], [5.652, 0.36, 5.377], [0.051, 3.935, 6.098], [6.264, 2.664, 14.774], [9.838, 3.474, 7.492], [6.27, 1.58, 10.102], [8.956, 8.503, 7.511], [1.6, 0.312, 10.166], [1.466, 10.27, 11.691], [6.642, 1.809, 8.567], [4.578, 7.365, 7.892], [5.369, 8.294, 5.623], [9.338, 4.465, 5.144], [9.607, 8.766, 11.601], [8.583, 6.984, 5.233], [2.973, 9.179, 6.365], [0.243, 2.524, 9.933], [1.333, 9.26, 6.322], [5.412, 1.902, 7.539], [4.356, 1.728, 11.78], [9.041, 8.372, 5.889], [8.077, 8.911, 12.083], [1.845, 1.586, 6.22], [10.381, 10.133, 12.039], [5.596, 4.886, 7.264], [5.813, 1.054, 11.535], [6.282, 6.39, 10.792], [3.397, 1.702, 5.811], [2.11, 8.775, 11.976], [3.217, 5.222, 8.004], [0.969, 8.95, 7.878], [6.674, 5.241, 5.003], [6.532, 7.733, 25.57], [10.157, 0.009, 19.893], [10.488, 5.994, 25.944], [1.439, 2.552, 22.482], [5.826, 0.757, 21.906], [9.318, 2.378, 22.262], [2.43, 9.49, 25.991], [5.235, 9.482, 25.94], [2.749, 4.235, 24.167], [0.029, 4.246, 23.98], [6.01, 0.399, 16.083], [6.64, 2.659, 21.82], [2.431, 5.984, 25.985], [8.005, 0.736, 24.179], [6.531, 0.733, 25.567], [7.677, 9.486, 25.997], [0.037, 3.985, 21.815], [0.036, 0.737, 23.983], [4.219, 2.489, 22.41], [10.481, 2.497, 25.934], [2.755, 0.735, 24.176], [9.204, 4.205, 20.186], [5.286, 7.727, 23.982], [8.007, 7.74, 24.186], [1.032, 0.975, 18.643], [8.262, 7.62, 19.978], [4.315, 2.432, 16.543], [5.278, 4.232, 23.974], [2.425, 2.489, 25.986], [4.052, 3.9, 20.29], [2.764, 2.345, 20.972], [7.451, 0.771, 20.526], [7.709, 2.728, 19.99], [0.037, 7.751, 23.991], [4.536, 5.056, 17.725], [8.001, 4.241, 24.174], [3.869, 5.984, 24.457], [7.672, 2.486, 25.985], [9.119, 5.99, 24.47], [1.281, 4.238, 25.564], [5.426, 7.796, 21.954], [5.284, 0.729, 23.979], [9.225, 4.425, 16.841], [5.234, 5.978, 25.936], [5.395, 4.254, 21.788], [9.413, 9.742, 22.266], [4.525, 3.078, 18.407], [3.43, 9.7, 20.207], [5.23, 2.485, 25.933], [0.491, 2.772, 12.934], [4.192, 9.466, 22.294], [1.287, 7.74, 25.574], [1.282, 0.739, 25.568], [2.207, 9.882, 18.71], [3.87, 9.486, 24.462], [7.677, 5.983, 25.995], [9.115, 2.49, 24.46], [2.348, 6.244, 19.022], [10.487, 9.498, 25.954], [3.865, 2.486, 24.456], [4.527, 0.878, 20.41], [7.804, 9.838, 18.173], [6.545, 6.097, 22.055], [8.13, 5.858, 20.785], [3.664, 7.629, 16.836], [6.527, 4.234, 25.562], [0.196, 0.87, 21.85], [9.123, 9.49, 24.474], [2.756, 7.738, 24.179], [8.488, 9.526, 20.523], [5.066, 9.585, 18.507], [6.67, 4.537, 20.142], [6.79, 1.555, 12.726], [1.315, 8.356, 14.439], [0.499, 10.324, 16.64], [2.806, 2.059, 18.864], [6.699, 9.287, 21.709], [2.089, 0.339, 21.216], [9.588, 2.789, 16.844], [7.042, 3.922, 13.001], [0.284, 8.77, 15.893], [0.804, 2.462, 17.042], [0.569, 7.611, 17.069], [6.322, 9.634, 17.35], [8.95, 2.008, 18.285], [0.465, 4.736, 14.518], [2.046, 6.162, 13.023], [8.878, 3.488, 11.602], [0.68, 2.333, 20.213], [1.304, 4.23, 13.169], [1.702, 5.011, 21.218], [6.311, 2.418, 18.607], [4.221, 7.691, 20.28], [2.616, 6.566, 20.893], [3.167, 6.14, 17.435], [3.94, 6.035, 22.237], [9.017, 2.061, 15.438], [9.181, 8.653, 15.435], [2.179, 5.375, 16.322], [6.743, 2.696, 13.498], [9.393, 5.718, 22.296], [7.778, 4.237, 11.9], [10.34, 7.536, 12.389], [4.17, 1.106, 14.314]]}, "structure_after_r2SCAN": {"cell_angstrom": [10.5, 10.5, 31.0], "elements": "O Si O O O O O O Si Si O O O Si O O O Si O O Si O O O Si Si O Si Si Si Si O O O O O O Si Si O Si O Si O O O O O Si Si O O O Si O O O Si O O Si O Si O O Si Si O O O O O Hf O O O Hf O O O O O O O O O Hf O Hf O O O O O O O Hf O O O O O Hf O Hf O O O Hf O Hf Hf Hf O O O Hf O Hf Hf O O O Hf Hf O Hf O Hf O O Hf O O O Hf O Hf Hf Hf O Hf O O O O O O O O Tc O Tc O O Tc O O O O O Tc O O O Tc Tc O O O O B O B O O", "tags": "11000011000111110101000110110001100010001001010111000100100101010110100021211122221122221212212211122111121222221212111121122122212211111212211111111111111111111111111111111111", "positions_angstrom": [[1.832, 7.173, 21.575], [0.729, 1.23, 9.09], [7.84, 9.416, 5.471], [8.157, 5.403, 7.26], [1.144, 0.239, 5.718], [3.814, 4.537, 5.458], [6.957, 7.53, 10.042], [7.234, 0.259, 8.062], [5.002, 1.686, 5.994], [2.759, 5.348, 6.421], [5.724, 2.92, 5.248], [5.73, 9.806, 11.219], [5.803, 7.233, 12.074], [6.629, 8.483, 11.36], [9.453, 4.876, 9.582], [7.263, 5.1, 11.303], [7.448, 3.324, 8.769], [10.092, 3.829, 10.651], [1.737, 1.59, 7.84], [6.587, 7.733, 16.534], [8.158, 5.497, 5.633], [0.932, 2.723, 5.52], [3.029, 6.828, 5.84], [3.005, 3.34, 13.293], [1.422, 7.634, 12.865], [9.995, 9.21, 8.524], [9.806, 8.584, 9.995], [3.357, 1.722, 13.098], [6.322, 9.556, 6.037], [4.019, 7.942, 6.455], [8.679, 4.283, 8.311], [5.166, 5.583, 9.847], [0.708, 4.695, 11.459], [1.177, 5.092, 6.32], [6.14, 9.698, 7.655], [0.122, 8.522, 5.475], [2.029, 0.882, 12.774], [4.744, 5.787, 8.317], [5.435, 4.437, 5.702], [9.903, 0.354, 8.573], [5.229, 1.387, 15.52], [5.652, 0.36, 5.377], [0.051, 3.935, 6.098], [6.478, 2.151, 14.829], [9.838, 3.474, 7.492], [6.194, 1.64, 10.102], [8.956, 8.503, 7.511], [1.589, 0.344, 10.177], [1.424, 10.328, 11.711], [6.626, 1.826, 8.58], [4.578, 7.365, 7.892], [5.369, 8.294, 5.623], [9.338, 4.465, 5.144], [9.598, 8.774, 11.594], [8.583, 6.984, 5.233], [2.973, 9.179, 6.365], [0.223, 2.536, 9.916], [1.333, 9.26, 6.322], [5.412, 1.902, 7.539], [4.334, 1.544, 11.826], [9.041, 8.372, 5.889], [8.049, 8.873, 12.022], [1.845, 1.586, 6.22], [10.334, 10.163, 12.019], [5.596, 4.886, 7.264], [5.772, 0.905, 11.457], [6.266, 6.246, 10.829], [3.397, 1.702, 5.811], [2.096, 8.851, 11.985], [3.217, 5.222, 8.004], [0.969, 8.95, 7.878], [6.674, 5.241, 5.003], [6.869, 7.397, 25.721], [10.483, -0.345, 20.032], [10.826, 5.658, 26.095], [1.707, 2.174, 22.7], [6.182, 0.402, 22.038], [9.627, 2.047, 22.383], [2.768, 9.154, 26.142], [5.572, 9.146, 26.091], [3.086, 3.899, 24.318], [0.367, 3.91, 24.132], [5.811, -0.091, 16.035], [6.98, 2.303, 21.982], [2.768, 5.648, 26.136], [8.342, 0.4, 24.33], [6.868, 0.397, 25.718], [8.014, 9.151, 26.148], [0.342, 3.665, 21.988], [0.373, 0.401, 24.135], [4.516, 2.166, 22.51], [10.818, 2.162, 26.086], [3.092, 0.399, 24.327], [9.571, 3.92, 20.336], [5.623, 7.391, 24.133], [8.345, 7.404, 24.337], [1.441, 0.617, 18.919], [8.658, 7.314, 20.06], [4.628, 2.196, 16.722], [5.615, 3.896, 24.125], [2.762, 2.153, 26.137], [4.488, 3.671, 20.414], [2.998, 2.319, 21.144], [7.837, 0.419, 20.672], [8.106, 2.396, 20.185], [0.375, 7.415, 24.142], [4.905, 4.755, 17.902], [8.339, 3.905, 24.325], [4.206, 5.648, 24.608], [8.009, 2.15, 26.136], [9.457, 5.654, 24.621], [1.618, 3.903, 25.715], [5.72, 7.458, 22.118], [5.621, 0.393, 24.13], [10.063, 4.281, 17.257], [5.571, 5.642, 26.087], [5.784, 3.932, 21.957], [9.765, 9.395, 22.441], [4.932, 2.722, 18.619], [3.817, 9.443, 20.342], [5.567, 2.149, 26.084], [0.464, 2.906, 13.115], [4.515, 9.177, 22.42], [1.624, 7.404, 25.725], [1.619, 0.403, 25.72], [2.616, 9.549, 18.794], [4.208, 9.15, 24.614], [8.014, 5.647, 26.146], [9.452, 2.154, 24.612], [2.602, 5.86, 19.135], [10.824, 9.162, 26.106], [4.202, 2.15, 24.607], [5.037, 0.487, 20.444], [7.95, 9.625, 17.917], [6.888, 5.809, 22.162], [8.495, 5.564, 20.908], [3.758, 7.119, 16.797], [6.864, 3.898, 25.713], [0.553, 0.555, 22.022], [9.461, 9.154, 24.626], [3.093, 7.402, 24.33], [8.853, 9.183, 20.729], [5.347, 9.081, 18.567], [7.066, 4.193, 20.322], [6.786, 1.226, 12.669], [1.41, 8.224, 14.446], [0.682, 9.869, 16.832], [3.174, 1.804, 19.114], [7.022, 8.918, 21.841], [2.417, 0.116, 21.195], [10.103, 2.616, 17.073], [7.024, 3.568, 13.061], [0.411, 8.408, 15.974], [1.229, 1.96, 17.216], [0.713, 7.13, 17.006], [6.446, 9.222, 17.271], [9.287, 1.813, 18.391], [0.776, 4.933, 14.594], [2.122, 6.194, 12.832], [8.863, 3.375, 11.611], [0.937, 2.023, 20.391], [1.397, 4.305, 13.188], [2.166, 4.344, 21.308], [6.715, 2.083, 18.779], [4.418, 7.365, 20.483], [2.942, 6.111, 21.036], [3.442, 5.664, 17.574], [4.286, 5.66, 22.391], [9.43, 2.211, 15.582], [9.302, 8.354, 15.522], [2.478, 4.722, 16.574], [6.812, 2.306, 13.524], [9.728, 5.408, 22.443], [7.714, 4.009, 11.977], [10.352, 7.569, 12.39], [4.081, 1.12, 14.4]]}, "run_times": ["melt and quench of 2 cells with the learned potential PET-MAD, 64 runs (176 atoms): 3,810 to 7,221 s each on 4 vCPUs (AMD EPYC).", "r²SCAN relaxation, 127 runs (176 atoms): 197 to 989 s each on 16 vCPUs (AMD EPYC, Intel Xeon).", "HSE06 single point, 3 runs (176 atoms): 1,290 to 1,454 s each on 16 vCPUs (AMD EPYC, Intel Xeon)."]}